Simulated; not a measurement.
{"property": "core-level binding energies and their shifts (XPS)", "surface": "bare Ge(100), with buckled dimers (p(2×2))", "species": "What this step leaves on the surface.", "step": "Dissociative adsorption, on bare Ge(100), with buckled dimers (p(2×2)): SiMe₃(NMe₂) dissociates at its bond to NMe₂", "equation": "SiMe₃(NMe₂) → SiMe₃* + NMe₂*", "notation": "A star marks what is bound to the surface. Me is methyl and NMe₂ is dimethylamido.", "molecules": ["SiMe₃(NMe₂), (dimethylamino)trimethylsilane (DMATMS)"], "structure_from": "r²SCAN+rVV10 in our DFT code relaxed it, after a search with a learned potential. In that functional the step's energy is -1.45 eV, where a negative one is downhill. That doesn't show that the step occurs, and the product may have lower forms.", "series": ["Core levels after a step on several surfaces: SiMe₃(NMe₂) dissociates at its bond to NMe₂, changing the surface", "Core levels after a step on bare Ge(100), with buckled dimers (p(2×2)): a precursor of Si dissociates at its bond to NMe₂, changing the rest of the precursor"], "slab": "The slab was cut from the bulk crystal, with 7 atomic layers and an H-capped back. The lowest 2 layers and their H are held. Here its cell has 56 Ge, 31 H, Si, 5 C and N in all, on 1.28 nm², which makes 0.78 of the added species per nm². The p(2×2) buckling stands in for the real face's closely related c(4×2).", "definition": "A binding energy is the energy that takes one electron out of that atom's core shell, with the other electrons relaxed and the nuclei held, as in the main line of an X-ray photoelectron spectrum (XPS). It counts from the clean face's vacuum level, with the substrate's own lines held where they are on the clean face, as spectra are aligned in practice. A measured spectrum counts from the sample's Fermi level, and so lies several eV lower, so it's the distances between the lines here, the substrate's included, that compare with one. A shift is this line less the other, so that a positive one is a higher binding energy. Its initial-state part is the change in the depth of the shell's Kohn–Sham level without a hole, and its final-state part is the rest, which is negative where the hole is better screened. Satellites, multiplets and vibrations are left out.", "method": "Plane-wave PAW DFT in VASP 6.6.1, in r²SCAN, HSE06 and PBEsol, all on that one structure, with a cutoff of 450 eV, real-space projectors, Gaussian smearing of 0.05 eV, a shifted 2×2 mesh, and the Coulomb kernel cut off across the vacuum. The PAW files are Ge_d, H, Si_GW, C and N_GW. Each energy is the difference of two self-consistent total energies, with and without the hole (ΔSCF). The hole is spherical and has no spin, and the rest of the core is frozen. The runs have no spin. The electron leaves the slab. Our own classical correction turns the thin slab, with a hole in every cell, into a thick solid with one hole. It treats the hole as a charge in a layered dielectric (after Komsa and Pasquarello, Phys. Rev. Lett. 110, 095505, 2013), whose permittivity is the slab's own answer to a field in r²SCAN. With a hole the bands' fillings are held, with few or no empty bands, so VASP's warnings of too few bands and of their order are expected. The energy is minimised until a step gains under 3 meV, or for at most 16 steps (twice, if those still gain over 30), in PBEsol from the ground state's orbitals, and then in each other functional from the last one's. That aims at the state which grows out of the ground state, though where the hole pulls an empty level down, electrons can drift into it. Ge's 3d shell is in the valence, so a hole in its 3p shell stands in for one in 3d. HSE06 took one point of that mesh, plus r²SCAN's change from there to the whole mesh. Charges are Bader's, from critic2, and count the hole's own. They're only a rough guide to a shift, since a hole makes its atom's basin swell, and the border between two atoms of one element moves easily. So a species' gain of Bader electrons overstates what the hole draws from the slab, most of all where its atom is bonded to the surface. A bond here is a distance within about 0.4 Å of the sum of two covalent radii. For H that is 0.3 Å, so a line's fragment may be named without an H that bridges to the surface.", "scale": "The calculation gives only differences, so each functional is made to match one measured line of each element, which no shift depends on: Si 2p3/2 at 107.1 eV in SiH4 gas (our estimate from the 107.3 eV that Ozaki et al., 2016 give for Si 2p, which we take for the doublet's centre); N 1s at 405.52 eV in NH3 gas (as given by Jana and Herbert, 2023); C 1s at 290.84 eV in CH4 gas (as given by Wang and Chong, 2025); Ge 3d5/2 at 36.85 eV in GeH4 gas (our estimate from the unresolved doublet's 36.9 eV in Perry and Jolly, 1973, on a later calibration).", "known_errors": "Our lab check was on bare and ended faces of Si, Ge, diamond and SiC, small organic molecules on Si and Ge, and bare III–V faces. r²SCAN missed 31 measured shifts between two lines of one element in one sample by 0.12 eV on average, or 25% of their mean size (HSE06 by 0.12 eV and PBEsol by 0.14 eV), and by 0.6 at most, and had the right sign in 24 of the 25 of 0.2 eV or more. It missed 6 distances between lines of unlike elements by 0.17 eV on average, or 0.06% (HSE06 by 0.16 eV and PBEsol by 0.24 eV), and by 0.3 at most. In a change of those from one species or surface to another it missed by 0.23 eV, or 25% of the changes' mean size. That met our own marks. It had no case like this one, with such a species on this sort of substrate, so these values' errors may be larger. On the molecules by which we chose the PAW files, r²SCAN's shifts differed on average from those of all-electron PySCF, whose whole core relaxes, by 0.18 eV for Si (7%; 6 molecules; 0.11 eV in the final-state part alone), 0.04 eV for N (1%; 8 molecules; 0.02 eV in the final-state part alone), 0.05 eV for C (1%; 10 molecules; 0.03 eV in the final-state part alone) and 0.04 eV for Ge (1%; 5 molecules; 0.10 eV in the final-state part alone). In tests on a few insulators and semiconductors, a line moved by 0.03 eV on average and 0.16 at most with the holes twice as far apart, at the same coverage (21 holes, in PBEsol); by 0.03 eV on average and 0.10 at most with a thicker slab (9 holes, in PBEsol); by 0.01 eV on average and 0.08 at most with a finer k-mesh (15 holes, in PBEsol); by 0.03 eV on average and 0.13 at most with a cutoff of 600 eV and exact projectors (9 holes, in r²SCAN). No shift of a surface species from a free molecule was checked against measurements, and such a one also has the error of the face's vacuum level. The lines are for this coverage, and include the field of the species in the other cells. In three PBEsol tests outside metals, a quarter of the coverage moved a line by 0.14 to 0.37 eV, or 14 to 27% of the species' change to the vacuum level. A line also depends on its structure: bonds 0.02 Å shorter moved one molecule's Hf 4f by 0.22 eV.", "substrate": {"about": "Its own lines are of a hole on one atom near the clean slab's middle, which is only 4 Å under its outermost atoms, moved by their initial-state shifts to the mean of that element's atoms there.", "binding_energy_eV": {"Ge 3d5/2": {"r²SCAN": 33.8, "HSE06": 33.82, "PBEsol": 33.82}}, "standard_deviation_of_those_atoms'_levels_in_r²SCAN_eV": {"Ge": 0.07}, "electronic_permittivity_in_the_slab's_middle_in_r²SCAN": 16.6, "change_of_the_vacuum_level_from_the_clean_face's_in_r²SCAN_eV": -0.53}, "lines": [{"line": "Si 2p3/2", "atom": "Si1", "which_is": "Si in C3H9Si, bonded to 3 C, and to Ge of the surface", "atoms_like_it_with_itself": 1, "bond_lengths_ang": {"C": [1.87, 1.87, 1.87], "surface Ge": [2.39]}, "height_over_the_clean_face's_outermost_heavy_atom_ang": 1.8, "binding_energy_eV": {"r²SCAN": 104.73, "HSE06": 104.71, "PBEsol": 104.72}, "shifts": [{"from": "free SiMe3(NMe2)'s Si bonded to N and 3 C", "eV": {"r²SCAN": -1.13, "HSE06": -1.16, "PBEsol": -1.14}, "initial-state_part_in_r²SCAN_eV": 1.01, "final-state_part_in_r²SCAN_eV": -2.14}], "in_r²SCAN": {"bader_charge_without_and_with_the_hole_e": [2.34, 1.25], "species'_gain_of_bader_electrons_with_the_hole": 0.76, "correction_for_the_hole's_images_already_included_eV": 2.62}}, {"line": "N 1s", "atom": "N2", "which_is": "N in C2H6N, bonded to 2 C, and to Ge of the surface", "atoms_like_it_with_itself": 1, "bond_lengths_ang": {"C": [1.45, 1.45], "surface Ge": [1.87]}, "height_over_the_clean_face's_outermost_heavy_atom_ang": 1.3, "binding_energy_eV": {"r²SCAN": 402.49, "HSE06": 402.45, "PBEsol": 402.63}, "shifts": [{"from": "free SiMe3(NMe2)'s N bonded to 2 C and Si", "eV": {"r²SCAN": -1.25, "HSE06": -1.31, "PBEsol": -1.26}, "initial-state_part_in_r²SCAN_eV": 1.07, "final-state_part_in_r²SCAN_eV": -2.32}], "in_r²SCAN": {"bader_charge_without_and_with_the_hole_e": [-1.25, -1.19], "species'_gain_of_bader_electrons_with_the_hole": 0.32, "correction_for_the_hole's_images_already_included_eV": 2.53}}, {"line": "C 1s", "atom": "C3", "which_is": "C in C3H9Si, bonded to 3 H and Si", "atoms_like_it_with_itself": 3, "bond_lengths_ang": {"H": [1.09, 1.09, 1.09], "Si": [1.87]}, "height_over_the_clean_face's_outermost_heavy_atom_ang": 1.5, "binding_energy_eV": {"r²SCAN": 288.77, "HSE06": 288.77, "PBEsol": 288.74}, "shifts": [{"from": "free SiMe3(NMe2)'s C bonded to 3 H and Si", "eV": {"r²SCAN": -0.9, "HSE06": -0.92, "PBEsol": -1.0}, "initial-state_part_in_r²SCAN_eV": 0.94, "final-state_part_in_r²SCAN_eV": -1.84}], "in_r²SCAN": {"bader_charge_without_and_with_the_hole_e": [-0.65, -1.4], "species'_gain_of_bader_electrons_with_the_hole": 0.31, "range_of_the_like_atoms'_initial-state_shifts_from_this_one_eV": [-0.09, 0.02], "correction_for_the_hole's_images_already_included_eV": 2.62}}, {"line": "C 1s", "atom": "C4", "which_is": "C in C2H6N, bonded to 3 H and N", "atoms_like_it_with_itself": 2, "bond_lengths_ang": {"H": [1.09, 1.1, 1.1], "N": [1.45]}, "height_over_the_clean_face's_outermost_heavy_atom_ang": 1.5, "binding_energy_eV": {"r²SCAN": 289.81, "HSE06": 289.79, "PBEsol": 289.77}, "shifts": [{"from": "free SiMe3(NMe2)'s C bonded to 3 H and N", "eV": {"r²SCAN": -1.35, "HSE06": -1.39, "PBEsol": -1.38}, "initial-state_part_in_r²SCAN_eV": 0.52, "final-state_part_in_r²SCAN_eV": -1.87}], "in_r²SCAN": {"bader_charge_without_and_with_the_hole_e": [0.41, -0.76], "species'_gain_of_bader_electrons_with_the_hole": 0.18, "range_of_the_like_atoms'_initial-state_shifts_from_this_one_eV": [0.0, 0.1], "correction_for_the_hole's_images_already_included_eV": 2.58}}, {"line": "Ge 3d5/2", "atom": "Ge5", "which_is": "surface Ge bonded to 3 Ge, and to Si of the species", "atoms_like_it_with_itself": 1, "bond_lengths_ang": {"Ge": [2.46, 2.47, 2.51], "species Si": [2.39]}, "height_over_the_clean_face's_outermost_heavy_atom_ang": -0.3, "binding_energy_eV": {"r²SCAN": 33.71, "HSE06": 33.76, "PBEsol": 33.75}, "shifts": [{"from": "the substrate's own line", "eV": {"r²SCAN": -0.09, "HSE06": -0.06, "PBEsol": -0.08}, "initial-state_part_in_r²SCAN_eV": -0.18, "final-state_part_in_r²SCAN_eV": 0.09}], "in_r²SCAN": {"bader_charge_without_and_with_the_hole_e": [-0.2, -0.63], "correction_for_the_hole's_images_already_included_eV": 2.33}}, {"line": "Ge 3d5/2", "atom": "Ge6", "which_is": "surface Ge bonded to 3 Ge, and to N of the species", "atoms_like_it_with_itself": 1, "bond_lengths_ang": {"Ge": [2.46, 2.49, 2.51], "species N": [1.87]}, "height_over_the_clean_face's_outermost_heavy_atom_ang": -0.4, "binding_energy_eV": {"r²SCAN": 33.95, "HSE06": 33.99, "PBEsol": 33.96}, "shifts": [{"from": "the substrate's own line", "eV": {"r²SCAN": 0.15, "HSE06": 0.16, "PBEsol": 0.14}, "initial-state_part_in_r²SCAN_eV": -0.07, "final-state_part_in_r²SCAN_eV": 0.22}], "in_r²SCAN": {"bader_charge_without_and_with_the_hole_e": [0.55, 0.29], "correction_for_the_hole's_images_already_included_eV": 2.33}}], "agreement_of_the_functionals": {"shifts_whose_sign_they_agree_on": 5, "shifts_whose_sign_they_disagree_on": 0, "other_shifts_within_0.1_eV_of_zero_in_one_or_more": 1, "their_mean_span": "0.05 eV, or 6% of the shifts' mean size"}, "clean_face's_top_atoms'_binding_energies_in_r²SCAN_eV": ["Ge bonded to 3 Ge, 0.0 Å deep: 33.29", "Ge bonded to 4 Ge, 1.6 Å deep: 33.65", "Ge bonded to 3 Ge, 0.8 Å deep: 33.86"], "structure": {"about": "In Å, with z along the outward normal. The atoms with lines are numbered, and the rest of the species and the slab's nearest atoms follow.", "cell_ang": [[11.313, 0.0, 0.0], [0.0, 11.313, 0.0], [0.0, 0.0, 24.0]], "atoms": ["Si1 0.00 0.00 0.00", "N2 2.82 -3.11 -0.43", "C3 -1.63 0.87 -0.32", "C4 3.46 -4.40 -0.28", "Ge5 0.80 -0.77 -2.12", "Ge6 2.54 -2.58 -2.20", "H -2.03 1.30 0.60", "H -1.47 1.69 -1.03", "H -2.38 0.20 -0.75", "C -0.24 -1.49 1.11", "H -0.60 -1.18 2.09", "H 0.69 -2.05 1.23", "H -0.97 -2.17 0.68", "C 1.20 1.25 0.71", "H 0.85 1.59 1.69", "H 1.26 2.13 0.06", "H 2.21 0.86 0.84", "C 3.42 -2.12 0.43", "H 2.96 -1.15 0.28", "H 4.51 -2.00 0.26", "H 3.28 -2.41 1.48", "H 2.97 -5.16 -0.90", "H 3.38 -4.73 0.76", "H 4.53 -4.39 -0.54", "Ge 1.50 -4.45 -3.40", "Ge 1.71 1.09 -3.46", "Ge -1.06 -1.67 -3.44", "Ge 4.47 -1.51 -3.35", "Ge -3.26 -8.02 -2.63", "Ge -4.94 -6.35 -1.78", "Ge -5.81 -11.12 -1.79", "Ge -0.15 -5.45 -1.77", "Ge -4.15 -10.15 -3.41", "Ge -1.12 -7.14 -3.37"]}, "run_times": ["the ground state of a slab in VASP, in PBEsol and then r²SCAN, with its answer to a field (94 atoms): 2,025 s on 16 vCPUs (AMD EPYC).", "the ground state of a slab in VASP, in PBEsol and then r²SCAN and then HSE06 (94 atoms): 2,388 s on 16 vCPUs (AMD EPYC).", "a core hole of a slab in VASP, in PBEsol and then r²SCAN, 6 runs (94 atoms): 506 to 831 s each on 16 vCPUs (AMD EPYC).", "a core hole of a slab in VASP, in PBEsol and then r²SCAN and then HSE06, 6 runs (94 atoms): 1,227 to 3,808 s each on 16 vCPUs (AMD EPYC, Intel Xeon)."]}